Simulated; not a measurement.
{"formula": "CeEuP2", "space_group": "R-3m", "property": "electric field gradients and quadrupole couplings", "method": {"name": "r²SCAN+rVV10", "program": "dft", "known_error": "In our tests on 74 crystals, none a known magnet or with a U, 83 quadrupole couplings lay typically 10% from the measured ones, but small ones can be far off, and in four salts with nearly degenerate d orbitals Fe's Mössbauer splittings were mostly 1.6 to 3 times too large."}, "notes": ["The gradients are for atoms at rest. Vzz is the tensor's principal value of largest size. A coupling is the size of eQVzz/h, for the isotope's tabulated quadrupole moment Q (Stone, IAEA, INDC(NDS)-0833, 2021).", "Spin–orbit coupling is left out, which can move the gradients at and beside Ce and Eu. In our tests it moved some heavy elements' by next to nothing, and Bi's in Bi₂Se₃ by over half.", "We haven't compared a gradient at Eu with measurement, so the known error doesn't cover it.", "The gradients are those of the magnetic state, whose order, uneven filling of the orbitals or slight distortion can give a site a gradient or an asymmetry that the structure's symmetry forbids. Where it makes a site's atoms differ, the largest is given. An NQR line leaves out the hyperfine field of that order, which would split it.", "The remaining notes are on the crystal's structure and ground state.", "r²SCAN leaves the 4f electron of trivalent Ce at the Fermi level, which can make an insulator a metal. A partly filled 4f shell has several states in r²SCAN, and a calculation can end in one that is up to 0.1 eV per atom above the lowest. r²SCAN can make the volume of a compound of divalent Eu 5% too small.", "r²SCAN+rVV10 can give a metal moments that are too large, or that the real one lacks, and can choose the wrong order."], "caution": "Some of these results are doubtful; see the notes after them.", "structure": {"cell": {"a": 4.14, "c": 20.258}, "sites": [["Ce", "3a", 0, 0, 0], ["Eu", "3b", 0, 0, 0.5], ["P", "6c", 0, 0, 0.2546]], "relaxed_in": "r²SCAN+rVV10", "starting_structure": "a calculated one from the Alexandria database"}, "values": {"sites": {"Ce": {"Vzz_1e21_V_per_m2": null}, "Eu": {"Vzz_1e21_V_per_m2": -0.65, "asymmetry": 0.0, "Vzz_axis": "along c", "isotope": "151Eu", "quadrupole_coupling_size_MHz": 14.2, "highest_NQR_line_MHz": 4.26}, "P": {"Vzz_1e21_V_per_m2": 0.21, "asymmetry": 0.0}}}, "ground_state": {"method": "r²SCAN+rVV10", "program": "dft", "energy_above_hull_meV_per_atom": 0, "magnetic_order": "ferromagnetic", "kind_of_order_is_decided_in_this_method": false}, "notes_on_the_results": {"notes": ["In 10²¹ V/m², Vzz comes out as +2.16 (asymmetry 0.00) at Ce. That isn't given as a value, since the f shell may be partly filled, and this calculation can't be relied on for which of its orbitals are filled.", "At P, a coarser mesh of k-points may change the gradient by up to a quarter, or by 0.04 × 10²¹ V/m² where it is small.", "The remaining notes are on the crystal's structure and ground state.", "The magnetic order is undecided, since the lowest states are too close to rank with confidence.", "r²SCAN puts europium's filled 4f states too high, which often closes a gap, and then makes its magnetic order unreliable. In that functional the crystal's electrons nearly fill whole bands, so the real one may well be a semiconductor."]}, "run_times": {"this_property": ["r²SCAN+rVV10 single point with electric field gradients, 2 runs (4 atoms, spin-polarised): 5.4 min (10,976 k-points) and 9.0 min (4,000 k-points) on 16 vCPUs (Intel Xeon)."]}}